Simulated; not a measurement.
{"formula": "GdVO3", "space_group": "Pnma", "property": "vacancy", "of": {"defect": "V vacancy", "charge": 0}, "method": {"name": "r²SCAN+U (U = 1 eV on V) supercell, relaxed in a fixed cell", "program": "dft"}, "notes": ["Only the neutral defect was calculated, though in a crystal with a gap a charged one may cost less.", "The remaining notes are on the crystal's structure and ground state.", "In our tests on oxides, the gap in r²SCAN with a U missed measured ones by 0.5 eV on average, and was about as often too wide as too narrow.", "r²SCAN+U can choose the wrong magnetic order, or give one to a crystal that really has none."], "values": {"formation_energy_with_its_atom_put_in_its_element_eV": null, "element_as": null, "change_of_net_moment_muB": null}, "structure": {"cell": {"a": 5.701, "b": 7.59, "c": 5.331}, "sites": [["Gd", "4c", 0.0675, 0.25, 0.4822], ["V", "4a", 0, 0, 0], ["O", "4c", 0.4626, 0.25, 0.6054], ["O", "8d", 0.1918, 0.5531, 0.6988]], "relaxed_in": "r²SCAN+U (U = 1 eV on V)", "starting_structure": "a calculated one from the Materials Project"}, "ground_state": {"method": "r²SCAN+U", "program": "dft", "energy_above_hull_meV_per_atom": 0, "magnetic_order": "ferrimagnetic"}, "notes_on_the_results": {"notes": ["Its energy isn't settled. With the atom put back, the supercell doesn't return to the crystal's state, but stays 0.64 eV above it. It changes how the orbitals are filled over 5.1 Å away, so the supercell has left the crystal's state. In a supercell of 80 atoms that repeats every 10.7 Å, the calculation gave 3.47 eV for the vacancy, against V's fitted energy. Relaxed again without the vacancy, the supercell stays 0.64 eV above the undistorted crystal, so the vacancy is set against the undistorted one, with only 0.05 eV taken off for that. The cell's net moment changed by +5.00 μB. A lone vacancy's energy in this crystal may be very different, so nothing here counts as a value. A learned potential (PET-OMat) gave DFT its first guess. Three further starting structures for DFT had a new bond or two between the vacancy's anions. Those gave no clearly lower form."]}, "run_times": {"this_property": ["The learned potential PET-OMat, relaxations of a supercell with a vacancy (79 atoms, 1 defect position): 65 s on 16 vCPUs (AMD EPYC).", "r²SCAN+U relaxation in a fixed cell, 19 runs (16 k-points, spin-polarised): from 11 min (79 atoms, 10 steps) to 37 min (79 atoms, 15 steps) on 16 vCPUs, summing to 7.4 h.", "r²SCAN+U single point (20 atoms, 64 k-points, spin-polarised): 32 s on 4 vCPUs (AMD EPYC).", "r²SCAN+U single point, 4 runs (spin-polarised): from 22 s (20 atoms, 192 k-points) to 22 min (80 atoms, 48 k-points) on 16 vCPUs (AMD EPYC), summing to 41 min.", "Together these used 129 vCPU-hours.", "Its runs, timed or not, include those on the perfect crystal, but not any shared ones behind its element's energy."]}}